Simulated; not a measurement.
{"formula": "CuMg2Co3O8", "space_group": "R3m", "property": "effective masses", "method": {"name": "r²SCAN+U without spin–orbit coupling or phonons, as the bare bands' conductivity masses, averaged over each edge's carriers at 300 K", "program": "The DFT code and BoltzTraP2 26.3.1"}, "notes": ["A carrier's mass is the harmonic mean over directions.", "The distance to the next band is the least at one k-point, among the states within 0.1 eV of the edge.", "A density-of-states mass is that of one band with both spins which would hold as many carriers.", "The moments are held in their order, which a real crystal may have lost at 300 K. Another order, even of nearly the same energy, can halve or double a heavy mass.", "These masses can depend strongly on the U, and with the same U two codes differed by a quarter in one of our tests. Real carriers in such a crystal may hop as small polarons, which are left out.", "Coordinates of k are in the reciprocal axes of the conventional cell.", "The remaining notes are on the crystal's structure and ground state.", "r²SCAN binds monovalent Cu in oxides too weakly against divalent Cu and the metal, by about 0.1 eV for each Cu atom in our test against measurement. So it makes Cu₂O unstable against CuO and Cu, though the real one is stable.", "r²SCAN+U can choose the wrong magnetic order, or give one to a crystal that really has none."], "caution": "Some of these results are doubtful; see the notes after them.", "values": {"electron_mass_mₑ": 7.6, "electron_masses_by_direction_mₑ": {"in the ab plane": 6.3, "along c": 13}, "electron_density_of_states_mass_mₑ": 11, "effective_density_of_conduction_states_at_300_K_per_cm3": 8.8e+20, "conduction_bottom_at": "zone-boundary point k = (0.5, 0, 0.5)", "distance_to_the_next_conduction_band_of_its_spin_eV": 0.07, "distance_to_the_conduction_bottom_of_the_other_spin_eV": 1.91, "hole_mass_mₑ": 5.7, "hole_masses_by_direction_mₑ": {"in the ab plane": 5.3, "along c": 6.8}, "hole_density_of_states_mass_mₑ": 5.2, "effective_density_of_valence_states_at_300_K_per_cm3": 3e+20, "valence_top_at": "near k = (0.08, 0.02, 1.5)", "distance_to_the_next_valence_band_of_its_spin_eV": 0.24, "distance_to_the_valence_top_of_the_other_spin_eV": 0.27}, "structure": {"cell": {"a": 5.697, "c": 14.33}, "sites": [["Cu", "3a", 0, 0, 0], ["Mg", "3a", 0, 0, 0.2413], ["Mg", "3a", 0, 0, 0.6162], ["Co", "9b", 0.166, 0.834, 0.4524], ["O", "3a", 0, 0, 0.3813], ["O", "3a", 0, 0, 0.8568], ["O", "9b", 0.1536, 0.8464, 0.7123], ["O", "9b", 0.1808, 0.8192, 0.1911]], "relaxed_in": "r²SCAN+U (U = 2.3 eV on Co)", "starting_structure": "a calculated one from the Alexandria database"}, "ground_state": {"method": "r²SCAN+U", "program": "dft", "energy_above_hull_meV_per_atom": 58, "magnetic_order": "ferromagnetic"}, "notes_on_the_results": {"notes": ["HSE06 puts the valence top at zone-boundary point k = (0, 0, 1.5), so the holes' masses may differ from these.", "The gap of these bands, 0.35 eV, is well under HSE06's, 1.13, but HSE06 can overstate the gaps of such compounds, so either may be the nearer.", "The remaining notes are on the crystal's structure and ground state.", "One compound that might be among its lowest competing phases, Cu₅Co₁₉O₃₂ (structure by analogy, space group R3m, with 56 atoms in its primitive cell), went uncalculated, so the energy above the hull may be too low.", "The crystal has moments on Cu, which has no U, and in our tests on such compounds the gap in r²SCAN+U was typically a third of HSE06's."], "on_the_method": {"known_error": "We have no test on magnets or on bands as narrow as its electrons' and holes', whose masses depend strongly on the functional and the U, and whose real carriers often hop as small polarons."}}, "run_times": {"this_property": ["r²SCAN+U single point with band energies, 5 runs (14 atoms, 400 k-points, spin-polarised): from 16 s (bands at 2 k-points) to 44 s (bands at 320 k-points) on 16 vCPUs (AMD EPYC), summing to 2.8 min.", "BoltzTraP2, band interpolation and Boltzmann transport (14 atoms, 8 bands, 293 irreducible k-points): 8 s on 4 vCPUs (AMD EPYC).", "Together these used 45 vCPU-minutes."]}}